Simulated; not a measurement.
{"formula": "La2ReO5", "space_group": "I4/m", "property": "electronic permittivity and Born charges", "method": {"name": "HSE06 perturbation theory, with the ions held, on the structure from r²SCAN", "program": "dft", "known_error": "In our tests of HSE06 on 19 crystals without moments, the electronic permittivity was typically 2% from the measured one, and at worst 35% too low."}, "notes": ["The indices and the reflectance, at normal incidence, hold well below the gap and above the vibrations, and the polarisability is by Clausius and Mossotti's relation. A single permittivity is a mean over directions, and the single index and the reflectance follow from the mean electronic permittivity. The principal indices are listed lowest first, and the birefringence is their spread.", "Tensors have x along a and y in the plane of a and b, and a Born tensor is that of the atom at its site's listed position, with a row for each direction of the field. An element's sites are numbered in the structure's order.", "The structure's stability wasn't tested in HSE06.", "The values leave out spin–orbit coupling.", "The remaining notes are on the crystal's structure and ground state.", "The gap in r²SCAN is typically 20 to 30% too narrow, by our tests.", "With spin–orbit coupling a gap in r²SCAN is usually too narrow, so it needn't be nearer the real one than the gap without."], "caution": "Some of these results are doubtful; see the notes after them.", "values": {"electronic_permittivity": 4.55, "refractive_index": 2.13, "principal_refractive_indices": [2.113, 2.113, 2.174], "birefringence": 0.061, "reflectance_below_the_gap": 0.131, "electronic_polarisability_Å3_per_formula_unit": 15.6, "electronic_permittivity_tensor": [[4.46, 0, 0], [0, 4.46, 0], [0, 0, 4.72]], "born_charges_e": [{"site": "La", "mean": 4.32, "tensor": [[3.85, 0.43, 0], [0.42, 4.77, 0], [0, 0, 4.34]]}, {"site": "Re", "mean": 3.75, "tensor": [[5.38, 0.05, 0], [-0.05, 5.38, 0], [0, 0, 0.49]]}, {"site": "O1", "mean": -2.8, "tensor": [[-2.71, 0.05, 0], [-0.05, -2.71, 0], [0, 0, -2.98]]}, {"site": "O2", "mean": -2.4, "tensor": [[-2.31, 0.65, 0.19], [0.71, -3.33, -0.37], [0.6, -0.99, -1.55]]}]}, "structure": {"cell": {"a": 8.943, "c": 6.032}, "sites": [["La", "8h", 0.106, 0.3181, 0], ["Re", "4e", 0, 0, 0.314], ["O", "4d", 0, 0.5, 0.25], ["O", "16i", 0.0947, 0.8134, 0.242]], "relaxed_in": "r²SCAN", "starting_structure": "a calculated one from the Materials Project"}, "ground_state": {"method": "r²SCAN", "program": "dft", "energy_above_hull_meV_per_atom": 0, "magnetic_order": "none"}, "notes_on_the_results": {"notes": ["Where the gap without exact exchange is narrow or closed, as it is here, HSE06's electronic permittivity can be far off."]}, "run_times": {"this_property": ["HSE06 single point (16 atoms, 32 k-points): 15 s on 16 vCPUs (AMD EPYC).", "HSE06 DFPT permittivity and Born charges with their ground state (16 atoms, 32 k-points, further k-points of its own for the field's response): 73 s on 16 vCPUs (AMD EPYC).", "Together these used 23 vCPU-minutes."]}}